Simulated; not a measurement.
{"formula": "Ca6Ag5Ge", "space_group": "Cmmm", "property": "electric field gradients and quadrupole couplings", "method": {"name": "r²SCAN", "program": "dft", "known_error": "In our tests on 74 crystals, 83 quadrupole couplings of various elements lay typically 10% from the measured ones, and within 25% four times in five, though small ones can be far off."}, "notes": ["The gradients are for atoms at rest. Vzz is the tensor's principal value of largest size. A coupling is the size of eQVzz/h, for the isotope's tabulated quadrupole moment Q (Stone, IAEA, INDC(NDS)-0833, 2021). A site's number counts its element's sites in the structure's order."], "caution": "Some of these results are doubtful; see the notes after them.", "values": {"sites": {"Ca1": {"Vzz_1e21_V_per_m2": 1.16, "asymmetry": 0.02, "Vzz_axis": "along b", "isotope": "43Ca", "quadrupole_coupling_size_MHz": 1.14, "highest_NQR_line_MHz": 0.245}, "Ca2": {"Vzz_1e21_V_per_m2": -0.81, "asymmetry": 0.7, "Vzz_axis": "at 15° to its shortest bond (to Ge)", "isotope": "43Ca", "quadrupole_coupling_size_MHz": 0.8, "highest_NQR_line_MHz": 0.163}, "Ag1": {"Vzz_1e21_V_per_m2": 1.51, "asymmetry": 0.47}, "Ag2": {"Vzz_1e21_V_per_m2": null}, "Ag3": {"Vzz_1e21_V_per_m2": -2.1, "asymmetry": 0.32}, "Ge": {"Vzz_1e21_V_per_m2": -3.12, "asymmetry": 0.31, "isotope": "73Ge", "quadrupole_coupling_size_MHz": 14.8, "highest_NQR_line_MHz": 2.45}}}, "structure": {"cell": {"a": 5.131, "b": 15.438, "c": 7.487}, "sites": [["Ca", "4k", 0, 0, 0.2575], ["Ca", "8n", 0, 0.3373, 0.2529], ["Ag", "2b", 0.5, 0, 0], ["Ag", "4i", 0, 0.1668, 0], ["Ag", "4j", 0, 0.1724, 0.5], ["Ge", "2c", 0.5, 0, 0.5]], "relaxed_in": "r²SCAN", "starting_structure": "a calculated one from the Alexandria database"}, "ground_state": {"method": "r²SCAN", "program": "dft", "energy_above_hull_meV_per_atom": 42, "magnetic_order": "none"}, "notes_on_the_results": {"notes": ["In 10²¹ V/m², Vzz comes out as +0.62 (asymmetry 0.69) at Ag2. That isn't given as a value, since it changes much with the k-points.", "At Ag1, Ag3 and Ge, a coarser mesh of k-points may change the gradient by up to a quarter, or by 0.04 × 10²¹ V/m² where it is small.", "The remaining notes are on the crystal's structure and ground state.", "The crystal's relaxation began in space group P2/m with 12 atoms in the primitive cell, and ended within 0.03 Å of the higher symmetry of space group Cmmm."]}, "run_times": {"this_property": ["r²SCAN single point with electric field gradients, 2 runs (12 atoms): 18 s (300 k-points) and 28 s (648 k-points) on 16 vCPUs (AMD EPYC)."]}}